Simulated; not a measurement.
{"formula": "Ca2PdPt3Zn4", "space_group": "P-4m2", "property": "plasma frequency and Fermi velocity", "method": {"name": "r²SCAN", "program": "The DFT code and BoltzTraP2 26.3.1", "known_error": "In our tests on 28 metals, its plasma frequencies missed the measured ones by 13% in the median and were mostly too high, most of all in the magnets Fe and FeSn, at 1.7 and 2.6 times the measured."}, "notes": ["BoltzTraP2 interpolated the bands from 702 irreducible k-points. The sums over the Fermi surface are at 300 K, without spin–orbit coupling. The plasma frequency is Drude's, unscreened. All electrons are taken to have one mean free path λ, which isn't calculated. Correlations that make electrons heavier are left out."], "structure": {"cell": {"a": 4.161, "c": 10.625}, "sites": [["Ca", "2g", 0, 0.5, 0.2455], ["Pd", "1a", 0, 0, 0], ["Pt", "1b", 0.5, 0.5, 0], ["Pt", "2g", 0, 0.5, 0.637], ["Zn", "1c", 0.5, 0.5, 0.5], ["Zn", "1d", 0, 0, 0.5], ["Zn", "2g", 0, 0.5, 0.8681]], "relaxed_in": "r²SCAN", "starting_structure": "a calculated one from the Alexandria database"}, "values": {"plasma_frequency_eV": 4.24, "rms_fermi_velocity_1e5_m_per_s": 6.29, "resistivity_times_mean_free_path_1e-16_ohm_m2": 19.1, "lowest_plasma_frequency_eV": 3.75, "highest_plasma_frequency_eV": 4.46, "resistivity_times_mean_free_path_along_best_axis_1e-16_ohm_m2": 17.4, "resistivity_times_mean_free_path_along_worst_axis_1e-16_ohm_m2": 24.0}, "ground_state": {"method": "r²SCAN", "program": "dft", "energy_above_hull_meV_per_atom": 35, "magnetic_order": "none"}, "notes_on_the_results": {"notes": ["The plasma frequency is 4.46 eV in the ab plane and 3.75 along c, with a root mean square of 4.24. On their own k-mesh, these sums have 0.32 states per eV and atom at the Fermi level.", "The resistivity times λ is 17.4 × 10⁻¹⁶ Ω m² in the ab plane and 24.0 along c, with a harmonic mean of 19.1."]}, "run_times": {"this_property": ["r²SCAN single point with band energies (10 atoms, 256 k-points, bands at 50 k-points): 26 s on 4 vCPUs (AMD EPYC).", "r²SCAN single point with band energies, 6 runs (10 atoms, 256 k-points): from 13 s (bands at 126 k-points) to 30 s (bands at 702 k-points) on 16 vCPUs (AMD EPYC), summing to 2.3 min.", "BoltzTraP2, band interpolation and Boltzmann transport, 4 runs (10 atoms, 7 bands): from 8 s (50 irreducible k-points) to 12 s (702 irreducible k-points) on 4 vCPUs (AMD EPYC), summing to 39 s.", "Together these used 41 vCPU-minutes."]}}